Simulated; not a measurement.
{"formula": "ZrNiCu4", "space_group": "F-43m", "property": "relaxed structure and formation energy", "method": {"name": "r²SCAN", "program": "dft", "known_error": "On alloys and other crystals with few anions or none in our tests, it missed measured formation enthalpies by 0.05 eV per atom and volumes by 1.5% on average. Its competing phases and elements may have used any of our builds. Put on one zero, their energies agreed within 0.13 meV per atom in nine of ten, but about one magnetic run in fifty ended in another state."}, "notes": ["A learned potential took the relaxation's first steps, and DFT finished it. No distortion of lower symmetry was looked for, except any that an order of spins or orbitals brings, so the crystal may be unstable against one.", "The hull is built from a list of measured and predicted phases of these elements, in the same method. Most of those were relaxed by a learned potential and then loosely by DFT, which in a few left the potential's cell as it was.", "In our tests the cohesive energies of 22 transition metals missed by 0.4 eV per atom on average, and a compound carries its elements' errors in proportion.", "The states at the Fermi level are averaged over about 0.1 eV.", "The formation energy is relative to ω-Zr (lower in r²SCAN than its usual form), ferromagnetic fcc Ni and fcc Cu.", "Our list of phases has no other structure of this formula, so none was compared."], "structure": {"cell": {"a": 6.775}, "sites": [["Zr", "4a", 0, 0, 0], ["Ni", "4c", 0.25, 0.25, 0.25], ["Cu", "16e", 0.6241, 0.6241, 0.6241]], "relaxed_in": "r²SCAN", "before_relaxation": {"source": "a calculated one from the Alexandria database", "space_group": "F-43m", "cell": {"a": 6.851}, "sites": [["Zr", "4a", 0, 0, 0], ["Ni", "4c", 0.25, 0.25, 0.25], ["Cu", "16e", 0.6241, 0.6241, 0.6241]]}}, "values": {"formation_energy_eV_per_atom": -0.161, "energy_above_hull_meV_per_atom": 27, "cohesive_energy_eV_per_atom": 4.48, "band_gap_eV": 0.0, "states_at_fermi_level_per_eV_per_atom": 0.31, "unenhanced_sommerfeld_coefficient_mJ_per_K2_per_mol_of_atoms": 0.72, "density_g_per_cm3": 8.63, "volume_Å3_per_atom": 12.96, "magnetic_order": "none", "dimensions_of_bonding": 3, "is_polar": false, "nearest_neighbours_Å": {"Cu–Cu": 2.38, "Ni–Cu": 2.81, "Zr–Cu": 2.81}, "neighbours": {"Zr": "12 Cu at 2.81 Å and 4 Ni at 2.93 Å", "Ni": "12 Cu at 2.81 Å and 4 Zr at 2.93 Å", "Cu": "6 Cu (3 at 2.38 and 3 at 2.41 Å), 3 Ni at 2.81 Å and 3 Zr at 2.81 Å [icosahedron]"}, "lowest_mixture_of_other_formulas": [{"formula": "Zr14Cu51", "space_group": "P-6", "share_of_atoms": 0.516, "formation_energy_eV_per_atom": -0.176, "structure_is_from": "the Materials Project"}, {"formula": "Cu", "share_of_atoms": 0.262}, {"formula": "ZrNi3", "space_group": "P6_3/mmc", "share_of_atoms": 0.222, "formation_energy_eV_per_atom": -0.441, "structure_is_from": "the Materials Project"}], "energy_above_that_mixture_meV_per_atom": 27}, "notes_on_the_results": {"notes": ["No lower state came from starting with parallel or opposed spins."]}, "run_times": {"relaxation_and_ground_state": ["The learned potential PET-OMat, first guess at the structure, which DFT may not use (6 atoms): 9 s on 4 vCPUs (Intel Xeon).", "r²SCAN single point, 9 runs: from 6 s (6 atoms, 432 k-points, light settings) to 30 s (12 atoms, 256 k-points, spin-polarised, light settings) on 4 vCPUs (AMD EPYC), summing to 1.9 min.", "r²SCAN relaxation (6 atoms, 8×8×8 k-mesh, 5 steps): 12 s on 4 vCPUs (AMD EPYC).", "r²SCAN single point with band energies (6 atoms, 8×8×8 k-mesh, bands at 108 k-points): 14 s on 4 vCPUs (AMD EPYC).", "Together these used 9.9 vCPU-minutes."]}}